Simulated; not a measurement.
{"formula": "Mg5Rh4Zn", "space_group": "P4/mmm", "property": "Bader charges", "method": {"name": "r²SCAN, with Bader's analysis of the density", "program": "our DFT code", "known_error": "In our tests on over 100 crystals, our DFT code's and VASP's mean charges of an element differed by 0.01 e in the median, and by about 0.3 e at most, in perchlorates, where our DFT code's match a calculation with all the electrons."}, "notes": ["Sites are numbered by element in the order of the structure's list, and are given only where an element's atoms differ by 0.05 e or more.", "A Bader charge is not an oxidation state: in a salt it's usually smaller, and in an alloy it also counts how the atoms share the space.", "Our own script averages the atoms' charges, and gives any maximum of the density on a bond between two like atoms of a non-metal or metalloid to those atoms.", "Electrons between the atoms, as in an electride, count as an atom's unless the density has a maximum there."], "values": {"mean_charges_e": {"Mg": 1.58, "Rh": -1.7, "Zn": -1.09}, "charges_of_unlike_sites_e": {"Rh1": -1.61, "Rh2": -1.8}, "mean_basin_volumes_Å3": {"Mg": 5.3, "Rh": 25.3, "Zn": 23.7}}, "structure": {"cell": {"a": 3.156, "c": 15.21}, "sites": [["Mg", "1a", 0, 0, 0], ["Mg", "2g", 0, 0, 0.1976], ["Mg", "2g", 0, 0, 0.3903], ["Rh", "2h", 0.5, 0.5, 0.0994], ["Rh", "2h", 0.5, 0.5, 0.3004], ["Zn", "1d", 0.5, 0.5, 0.5]], "relaxed_in": "r²SCAN", "starting_structure": "a calculated one from the Alexandria database"}, "ground_state": {"method": "r²SCAN", "program": "our DFT code", "energy_above_hull_meV_per_atom": 51, "magnetic_order": "none"}, "run_times": {"this_property": ["Our DFT code, r²SCAN single point with Bader charges (10 atoms, 576 k-points): 23 s on 4 vCPUs (AMD EPYC)."]}}